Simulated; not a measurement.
{"formula": "GdFe3(BO3)4", "space_group": "R32", "property": "relaxed structure and ground state", "method": {"name": "PBEsol", "program": "dft", "in_general": "The crystal is relaxed with density functional theory in a plane-wave PAW code, using PBEsol, a GGA functional, with spin. DFT starts from a learned potential's guess (PET-MAD or PET-OMat) where that lies near the starting structure, and from the starting structure too where the guess goes far. A few collinear magnetic orders are tried wherever a moment survives, and the relaxation keeps the starting symmetry unless such an order lowers it. All this is at 0 K, for perfectly ordered crystals, without zero-point energy, spin–orbit coupling, a Hubbard U or long-range dispersion forces."}, "structure": {"cell": {"a": 9.556, "c": 7.546}, "sites": [["Gd", "3a", 0, 0, 0], ["Fe", "9d", 0.5488, 0, 0], ["B", "3b", 0, 0, 0.5], ["B", "9e", 0.4491, 0, 0.5], ["O", "9e", 0.5933, 0, 0.5], ["O", "9e", 0.8555, 0, 0.5], ["O", "18f", 0.0242, 0.2107, 0.1825]], "relaxed_in": "PBEsol", "starting_structure": "a measured one from the Crystallography Open Database", "before_relaxation": {"space_group": "R32", "cell": {"a": 9.52, "c": 7.544}, "sites": [["Gd", "3a", 0, 0, 0], ["Fe", "9d", 0.5499, 0, 0], ["B", "3b", 0, 0, 0.5], ["B", "9e", 0.4474, 0, 0.5], ["O", "9e", 0.5913, 0, 0.5], ["O", "9e", 0.8558, 0, 0.5], ["O", "18f", 0.0254, 0.2125, 0.1824]]}}, "values": {"volume_Å3_per_atom": 9.95, "density_g_per_cm3": 4.68, "formation_energy_eV_per_atom": -2.12, "band_gap_eV": 0.93, "least_direct_gap_eV": 0.98, "magnetic_order": "antiferromagnetic", "net_spin_moment_μB_per_formula_unit": 0.0, "largest_atomic_spin_moment_μB": 6.8}, "measured": ["Measured at 297 K: a = 9.520 Å and c = 7.544 Å (Klimin et al., Acta Crystallographica B, 2005; COD 2100206). The relaxed volume is 0.8% larger. In the measured cell, the relaxed fractional coordinates put every atom within 0.02 Å of its measured place."], "notes_on_the_results": {"notes": ["Relaxed GdFe₃(BO₃)₄: space group R32, 20 atoms in the primitive cell, 9.95 Å³ per atom, 4.68 g/cm³", "Neighbours: Gd has 6 O at 2.35 Å [distorted GdO₆ trigonal prism; 6 more O at 3.16 Å]. Fe has 6 O (2 at 1.97, 2 at 2.02 and 2 at 2.03 Å) [FeO₆ octahedron, angles 76 to 102°]. B1 and B2 have 3 O at 1.38 Å. O1 and O2 have 1 B at 1.38 Å and 2 Fe at 2.02 to 2.03 Å. O3 has 1 B at 1.38 Å, 1 Fe at 1.97 Å (B–O–Fe 131°) and 1 Gd at 2.35 Å. The shortest Fe–Fe distance is 3.18 Å and Gd–Fe 3.76 Å.", "Formation energy: −2.120 eV per atom, from hcp Gd (space group P6_3/mmc, antiferromagnetic in PBEsol, unlike the real metal), hcp Fe (space group P6_3/mmc, antiferromagnetic in PBEsol, unlike the real metal; PBEsol puts this form 37 meV per atom lower than bcc Fe), α-rhombohedral B (space group R-3m) and O₂ molecules.", "Magnetism: antiferromagnetic, with no net moment. Fe spins are opposed in all of the Fe–Fe pairs at 3.18 Å and in all at 4.36 Å. Gd spins are opposed in all of the Gd–Gd pairs at 6.06 Å and in none at 7.47 Å. The spins form alternating (001) layers, 2.5 Å apart. The moments within atomic spheres, whose radii are about 0.4 of each atom's shortest bond and so grow with it, are Gd ±6.80, Fe ±3.73, O3 ±0.07 μB.", "This is the lowest state found from ten collinear starts. On the structure relaxed from parallel spins, rougher runs with fewer k-points give the states these energies in meV per Gd or Fe atom, by the share of pairs that are opposed: this order (all of Fe–Fe at 3.18 Å, all at 4.38 Å and all of Fe–Gd at 3.77 Å), −71; all of Fe–Fe at 3.18 Å, all at 4.38 Å and none of Fe–Gd at 3.77 Å, −68; all of Fe–Fe at 3.18 Å, 1/3 at 4.38 Å and 1/3 of Fe–Gd at 3.77 Å, −64; Fe opposed to Gd (none of Fe–Fe at 3.18 Å, none at 4.38 Å and all of Fe–Gd at 3.77 Å), −4.7; parallel, 0. With each relaxed and with the full k-points, this state lies 73 meV per Gd or Fe atom below parallel spins. The list leaves out further states, from −56 up.", "Band gap (PBEsol): 0.93 eV, indirect. The least direct gap is 0.98 eV. That is in the zone of the magnetic cell, which is twice as large as the crystal's primitive cell and folds its bands."]}, "run_times": {"this_calculation": ["PBEsol single point, 8 runs (spin-polarised): from 9 s (20 atoms, 4×4×4 k-mesh, light settings) to 24 s (20 atoms, 6×6×6 k-mesh) on 4 vCPUs, summing to 2.0 min.", "PBEsol single point, 5 runs (40 atoms, spin-polarised): from 11 s to 19 s (both of those: 32 k-points, light settings) on 16 vCPUs, summing to 69 s.", "PBEsol relaxation, 2 runs (spin-polarised): 10 s (20 atoms, 100 k-points, 7 steps) and 14 s (40 atoms, 50 k-points, 6 steps) on 16 vCPUs (AMD EPYC).", "PBEsol single point with band energies, 2 runs (40 atoms, 108 k-points, spin-polarised): 39 s (bands at 61 k-points) and 63 s (bands at 47 k-points) on 16 vCPUs (AMD EPYC).", "Together these used 60 vCPU-minutes."]}}